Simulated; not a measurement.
{"formula": "Sr2HfNbO6", "space_group": "C2/m", "property": "Bader charges", "method": {"name": "r²SCAN, with Bader's analysis of the density", "program": "our DFT code", "known_error": "In our tests on over 100 crystals, our DFT code's and VASP's mean charges of an element differed by 0.01 e in the median, and by about 0.3 e at most, in perchlorates, where our DFT code's match a calculation with all the electrons."}, "notes": ["A Bader charge is not an oxidation state: in a salt it's usually smaller, and in an alloy it also counts how the atoms share the space.", "Our own script averages the atoms' charges, and gives any maximum of the density on a bond between two like atoms of a non-metal or metalloid to those atoms.", "Electrons between the atoms, as in an electride, count as an atom's unless the density has a maximum there.", "The values leave out spin–orbit coupling.", "The remaining notes are on the crystal's structure and ground state.", "Without a U, r²SCAN can turn an insulating oxide or halide with moments into a metal.", "r²SCAN can give a metal moments that are too large, or that the real one lacks, and can choose the wrong order."], "caution": "The crystal's structure or ground state is in some doubt; see the notes after the results.", "structure": {"cell": {"a": 9.924, "b": 5.744, "c": 5.778, "beta": 125.5}, "sites": [["Sr", "4i", 0.2493, 0, 0.7434], ["Hf", "2a", 0, 0, 0], ["Nb", "2d", 0, 0.5, 0.5], ["O", "4i", 0.2532, 0, 0.1901], ["O", "8j", 0.0338, 0.2523, 0.2864]], "relaxed_in": "r²SCAN", "starting_structure": "a calculated one from the Alexandria database"}, "values": {"mean_charges_e": {"Sr": 1.62, "Hf": 2.59, "Nb": 2.56, "O": -1.4}, "mean_basin_volumes_Å3": {"Sr": 16.4, "Hf": 9.9, "Nb": 9.7, "O": 13.6}}, "ground_state": {"method": "r²SCAN", "program": "our DFT code", "energy_above_hull_meV_per_atom": 43, "magnetic_order": "antiferromagnetic", "kind_of_order_is_decided_in_this_method": false}, "notes_on_the_results": {"notes": ["The remaining notes are on the crystal's structure and ground state.", "The magnetic order is undecided, since the runs disagree on how the lowest states rank."]}, "run_times": {"this_property": ["Our DFT code, r²SCAN single point with Bader charges (20 atoms, 384 k-points, spin-polarised): 87 s on 16 vCPUs (AMD EPYC)."]}}